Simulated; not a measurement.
{"material": "amorphous SiO₂/largely crystalline HfO₂ with an oxide layer of 75% Ta and 25% Mg", "family": "dipole layers between amorphous silica and largely crystalline hafnia", "design": {"dopant": "Mg", "codopant": "Ta", "share": 75}, "added_cations_1e14_per_cm2": {"Mg": 1.81, "Ta": 5.44}, "method": "Learned potentials made this structure. NEP89 quenched the two films, and PET-MAD relaxed them, and then, with every mass set to 25 u, melted the middle of the stack at 5000 K, held it at 3200 K for 4.5 ps, cooled it to 1400 K in 9 ps and then to 100 K, and relaxed it. r²SCAN at 500 eV (PAW, Γ point, dipole correction) then relaxed it for up to 12 steps, towards 0.12 eV/Å. Atoms tagged 0 stayed where the potentials put them, and those tagged 2 moved as one body. The undoped stacks' and crystalline oxides' values were calculated beforehand in the DFT code, with the same PAW files. A threshold shift is the vacuum step of a blank, which is the same stack with a layer of HfO₂, less this stack's.", "check_against_measurements": "This method missed its check: for six elements, differences between mean shifts were 0.32 V off, where 0.25 was allowed and predicting no change gives 0.44. That supports a large change's direction, and not its size. The other quantities are unchecked.", "limits": "There is no silicon channel, gate metal or fixed charge, and the layer was put at the interface by hand. The potentials have no explicit long-range electrostatics. PET-MAD's energies favour large dipoles more than r²SCAN's do, so it probably exaggerates differences between layers. The slab's free faces can set its gap. The melt's height is fixed by an assumed volume for each oxide, which the added thickness mostly repeats.", "note": "This is one small glass. Its step scatters from glass to glass by 0.6 to 1.2 V, depending on the layer, so only the mean of many is a prediction. A state's shares are as the DFT code divides it among the atoms, and another division would give other shares.", "zero_of_the_shifts": "The blank only adds HfO₂ to HfO₂, which should shift nothing, yet its vacuum step lies 0.26 ± 0.05 V from that of the stack with no layer, for an unknown cause. So the zero of these shifts is unsure by about that much, and those from the blank were mostly more negative than the measured ones. This layer's mean shift is negative from the blank and positive from the stack with no layer, so the calculation doesn't show which way it moves a threshold.", "threshold_shift_of_all_cells_V": {"mean": -0.148, "standard_error": 0.067, "cells": 127, "mean_from_the_stack_with_no_layer": 0.116}, "r2SCAN": {"vacuum_step_hafnia_less_silica_eV": -3.138, "slab_gap_eV": 2.176, "highest_filled_state_shares": {"O": 0.94, "Si": 0.04, "Hf": 0.0, "Ta": 0.0, "Mg": 0.01}, "lowest_empty_state_shares": {"O": 0.39, "Si": 0.0, "Hf": 0.61, "Ta": 0.0, "Mg": 0.0}, "threshold_shift_V": 2.371, "largest_force_left_eV_per_angstrom": 0.112, "dopants": {"Mg": {"effective_coordination_number": 4.19, "oxygen_bond_angstrom": 2.013, "share_of_its_oxygens_on_Si": 0.56, "share_of_its_oxygens_on_Hf": 0.33}, "Ta": {"effective_coordination_number": 4.41, "oxygen_bond_angstrom": 1.895, "share_of_its_oxygens_on_Si": 0.26, "share_of_its_oxygens_on_Hf": 0.52}}, "Si_O_Si_bridges": 42, "oxygens_on_one_Si": 12, "O_O_bonds": 0}, "structure_from_the_learned_potentials": {"cell_angstrom": [10.5, 10.5, 30.0], "elements": "O Si Si O O Si Si O O Si O O O O O O Si Si O O O O O Si O O O O O Si O O Si Si Si O O O O O Si O Si O O Si O Si O O O O O O Si Si Si O Si O Si O O O O O Si Si Si O O O O O Hf O O O O O Hf O Hf O Hf O O O O Hf O O O O O Hf O Hf Hf O Hf O O Hf Hf O O O O Hf O O Hf O O Hf Hf O Hf Hf O Hf Hf O O O Hf O O O O Hf O Hf O O Hf Hf O O O O O O O Ta O O O Ta O O O O O O O O O Ta O Mg Mg O O O Ta Ta Ta", "tags": "1000100101101101111100110000111110100111001011001001100111001011001001112222122121212212112222211222212112121122122112121111112121122112221111111111111111111111111111111", "positions_angstrom": [[0.291, 9.133, 12.72], [0.858, 0.258, 6.879], [0.683, 7.931, 6.531], [0.767, 7.976, 8.161], [4.671, 2.072, 11.972], [5.648, 7.048, 6.786], [1.409, 3.101, 6.944], [4.832, 6.125, 13.32], [6.904, 7.275, 5.733], [3.298, 8.968, 11.09], [1.935, 0.496, 12.745], [8.52, 2.298, 8.406], [4.243, 10.22, 10.704], [6.391, 0.084, 12.014], [2.857, 6.079, 8.251], [2.986, 8.657, 12.69], [4.525, 5.348, 14.696], [5.315, 0.914, 11.105], [8.141, 8.76, 12.263], [3.33, 7.614, 10.218], [10.346, 3.455, 6.686], [1.143, 9.414, 5.997], [4.289, 3.799, 14.302], [9.562, 8.059, 12.569], [4.306, 6.373, 6.13], [8.108, 4.556, 7.185], [7.948, 8.412, 7.818], [8.141, 2.042, 5.933], [8.137, 2.183, 10.921], [7.343, 2.43, 9.562], [9.676, 6.808, 11.579], [5.775, 5.498, 15.79], [5.493, 6.4, 11.86], [8.178, 8.204, 6.197], [6.77, 9.122, 11.468], [1.36, 10.481, 8.402], [1.685, 6.778, 6.003], [2.178, 2.635, 11.115], [6.728, 9.222, 9.847], [1.713, 9.527, 14.974], [8.206, 0.493, 6.487], [6.148, 6.028, 7.934], [9.456, 2.947, 11.492], [6.993, 0.261, 7.582], [3.274, 5.96, 15.542], [1.791, 9.529, 13.365], [1.627, 2.932, 8.531], [8.802, 3.104, 7.01], [10.027, 9.548, 10.008], [5.395, 8.51, 7.515], [6.852, 3.969, 9.436], [8.911, 4.383, 12.045], [4.651, 5.641, 10.667], [9.749, 0.4, 7.001], [2.838, 5.842, 6.657], [1.465, 3.556, 10.032], [8.521, 5.713, 11.201], [7.047, 6.01, 11.821], [6.639, 9.308, 8.25], [1.596, 1.596, 6.311], [2.32, 6.117, 16.848], [2.412, 4.269, 6.371], [5.56, 8.039, 11.764], [6.01, 1.495, 9.732], [9.667, 7.594, 6.008], [8.064, 9.692, 5.492], [3.26, 6.052, 9.843], [0.899, 9.18, 9.252], [7.376, 5.182, 8.502], [8.395, 5.883, 9.571], [10.372, 3.528, 10.246], [2.085, 5.053, 10.334], [4.519, 6.548, 22.697], [4.189, 8.298, 24.508], [3.041, 10.048, 24.082], [6.998, 4.798, 24.461], [5.845, 4.879, 20.904], [9.442, 8.301, 24.505], [7.041, 10.052, 22.502], [8.695, 10.21, 19.353], [0.377, 1.299, 22.975], [1.671, 2.962, 14.382], [5.634, 4.798, 22.983], [5.819, 8.216, 20.847], [3.044, 3.048, 24.079], [1.746, 4.804, 24.458], [7.462, 7.837, 15.728], [7.047, 6.542, 22.5], [5.755, 6.116, 18.726], [7.026, 9.872, 20.423], [4.517, 3.048, 22.689], [4.515, 10.051, 22.697], [9.768, 6.552, 22.692], [1.744, 1.299, 24.448], [9.442, 4.804, 24.508], [2.006, 9.938, 20.422], [0.463, 3.126, 18.573], [8.297, 6.549, 24.085], [5.632, 1.301, 22.986], [9.44, 1.294, 24.503], [8.295, 3.05, 24.09], [3.007, 8.195, 20.048], [1.791, 3.052, 22.495], [1.746, 3.122, 20.361], [4.416, 4.663, 19.341], [7.047, 3.049, 22.503], [1.855, 9.441, 10.547], [9.767, 3.053, 22.699], [0.234, 6.62, 18.962], [9.987, 1.194, 18.733], [9.761, 10.049, 22.687], [7.0, 8.298, 24.453], [2.909, 2.217, 12.884], [1.791, 10.046, 22.494], [1.796, 6.548, 22.495], [7.254, 3.233, 20.413], [7.063, 6.626, 20.325], [4.186, 1.303, 24.507], [1.825, 6.549, 20.315], [3.044, 6.548, 24.083], [3.061, 4.928, 20.753], [4.806, 1.358, 19.069], [9.788, 4.849, 18.589], [5.692, 10.031, 18.996], [8.098, 4.01, 17.679], [0.676, 9.882, 18.828], [0.382, 4.803, 22.98], [0.547, 4.743, 20.695], [1.748, 8.301, 24.452], [9.97, 8.9, 16.974], [7.879, 7.382, 18.385], [8.295, 10.048, 24.084], [6.998, 1.303, 24.462], [9.64, 8.385, 19.226], [0.564, 8.281, 20.869], [4.188, 4.794, 24.502], [0.381, 8.302, 22.977], [5.63, 8.3, 22.983], [3.303, 2.958, 19.13], [6.182, 1.329, 20.794], [3.007, 5.921, 18.351], [8.367, 8.151, 20.75], [6.644, 2.64, 15.261], [8.37, 5.028, 20.069], [9.407, 5.925, 16.731], [1.317, 2.983, 16.148], [5.83, 3.163, 18.993], [9.856, 3.203, 15.622], [3.035, 9.924, 17.802], [9.266, 7.514, 15.902], [5.109, 1.296, 17.111], [8.816, 2.278, 19.902], [9.672, 7.426, 14.092], [8.625, 1.27, 17.213], [3.409, 0.744, 20.377], [3.956, 1.098, 14.436], [0.924, 1.093, 16.85], [0.745, 1.304, 20.684], [10.198, 1.872, 12.355], [8.202, 2.791, 16.302], [1.233, 4.886, 16.765], [0.256, 0.275, 11.395], [4.342, 8.667, 18.681], [1.726, 7.63, 16.843], [3.178, 2.981, 16.531], [5.011, 7.991, 16.989], [4.731, 2.247, 15.569], [1.509, 9.626, 16.87], [6.356, 6.862, 17.009]]}, "structure_after_r2SCAN": {"cell_angstrom": [10.5, 10.5, 30.0], "elements": "O Si Si O O Si Si O O Si O O O O O O Si Si O O O O O Si O O O O O Si O O Si Si Si O O O O O Si O Si O O Si O Si O O O O O O Si Si Si O Si O Si O O O O O Si Si Si O O O O O Hf O O O O O Hf O Hf O Hf O O O O Hf O O O O O Hf O Hf Hf O Hf O O Hf Hf O O O O Hf O O Hf O O Hf Hf O Hf Hf O Hf Hf O O O Hf O O O O Hf O Hf O O Hf Hf O O O O O O O Ta O O O Ta O O O O O O O O O Ta O Mg Mg O O O Ta Ta Ta", "tags": "1000100101101101111100110000111110100111001011001001100111001011001001112222122121212212112222211222212112121122122112121111112121122112221111111111111111111111111111111", "positions_angstrom": [[0.281, 9.043, 12.737], [0.858, 0.258, 6.879], [0.683, 7.931, 6.531], [0.767, 7.976, 8.161], [4.663, 1.996, 11.966], [5.648, 7.048, 6.786], [1.409, 3.101, 6.944], [4.773, 5.959, 13.255], [6.904, 7.275, 5.733], [3.306, 8.926, 11.076], [1.89, 0.429, 12.728], [8.52, 2.298, 8.406], [4.258, 10.17, 10.7], [6.4, 0.026, 12.014], [2.857, 6.079, 8.251], [2.995, 8.605, 12.678], [4.381, 5.155, 14.589], [5.335, 0.858, 11.092], [8.141, 8.696, 12.264], [3.373, 7.572, 10.222], [10.346, 3.455, 6.686], [1.143, 9.414, 5.997], [4.12, 3.601, 14.208], [9.558, 7.982, 12.544], [4.306, 6.373, 6.13], [8.108, 4.556, 7.185], [7.948, 8.412, 7.818], [8.141, 2.042, 5.933], [8.129, 2.19, 10.921], [7.341, 2.428, 9.555], [9.697, 6.762, 11.534], [5.6, 5.244, 15.716], [5.495, 6.326, 11.833], [8.178, 8.204, 6.197], [6.767, 9.059, 11.466], [1.36, 10.481, 8.402], [1.685, 6.778, 6.003], [2.161, 2.601, 11.089], [6.717, 9.179, 9.85], [1.694, 9.41, 14.953], [8.206, 0.493, 6.487], [6.148, 6.028, 7.934], [9.458, 2.935, 11.48], [6.993, 0.261, 7.582], [3.104, 5.767, 15.403], [1.784, 9.456, 13.335], [1.627, 2.932, 8.531], [8.802, 3.104, 7.01], [10.032, 9.528, 10.027], [5.395, 8.51, 7.515], [6.852, 3.969, 9.436], [8.928, 4.365, 12.057], [4.677, 5.587, 10.616], [9.749, 0.4, 7.001], [2.838, 5.842, 6.657], [1.459, 3.552, 10.018], [8.525, 5.675, 11.187], [7.053, 5.95, 11.826], [6.639, 9.308, 8.25], [1.596, 1.596, 6.311], [2.125, 5.881, 16.695], [2.412, 4.269, 6.371], [5.572, 7.968, 11.796], [6.024, 1.472, 9.738], [9.667, 7.594, 6.008], [8.064, 9.692, 5.492], [3.275, 6.02, 9.826], [0.899, 9.18, 9.252], [7.376, 5.182, 8.502], [8.399, 5.871, 9.567], [10.369, 3.534, 10.244], [2.098, 5.033, 10.343], [4.186, 6.238, 22.595], [3.856, 7.988, 24.406], [2.708, 9.738, 23.98], [6.665, 4.488, 24.36], [5.521, 4.571, 20.796], [9.109, 7.991, 24.403], [6.708, 9.742, 22.4], [8.456, 9.955, 19.328], [0.044, 0.989, 22.874], [1.555, 2.76, 14.342], [5.301, 4.488, 22.882], [5.506, 7.909, 20.738], [2.711, 2.738, 23.978], [1.413, 4.494, 24.356], [7.345, 7.536, 15.645], [6.714, 6.232, 22.398], [5.534, 5.797, 18.601], [6.753, 9.569, 20.324], [4.184, 2.738, 22.587], [4.182, 9.741, 22.596], [9.435, 6.242, 22.59], [1.411, 0.989, 24.346], [9.108, 4.494, 24.406], [1.749, 9.641, 20.324], [0.26, 2.863, 18.498], [7.964, 6.239, 23.983], [5.299, 0.991, 22.885], [9.106, 0.984, 24.402], [7.962, 2.74, 23.988], [2.731, 7.877, 20.015], [1.458, 2.742, 22.394], [1.473, 2.829, 20.265], [4.142, 4.37, 19.189], [6.714, 2.739, 22.402], [1.866, 9.391, 10.541], [9.434, 2.743, 22.598], [-0.035, 6.327, 18.9], [9.748, 0.913, 18.64], [9.428, 9.739, 22.585], [6.667, 7.988, 24.352], [2.891, 2.15, 12.826], [1.458, 9.736, 22.393], [1.463, 6.238, 22.394], [6.96, 2.939, 20.299], [6.771, 6.334, 20.23], [3.853, 0.993, 24.406], [1.537, 6.264, 20.229], [2.71, 6.238, 23.981], [2.756, 4.639, 20.597], [4.541, 1.05, 18.957], [9.514, 4.535, 18.568], [5.434, 9.72, 18.905], [7.886, 3.682, 17.602], [0.416, 9.597, 18.76], [0.049, 4.493, 22.879], [0.236, 4.438, 20.634], [1.415, 7.991, 24.35], [9.739, 8.665, 16.902], [7.603, 7.154, 18.35], [7.962, 9.738, 23.982], [6.664, 0.993, 24.361], [9.37, 8.114, 19.166], [0.271, 7.995, 20.786], [3.855, 4.484, 24.401], [0.048, 7.992, 22.875], [5.296, 7.99, 22.882], [3.055, 2.637, 19.077], [5.912, 1.032, 20.68], [2.812, 5.712, 18.2], [8.079, 7.86, 20.687], [6.49, 2.425, 15.155], [8.066, 4.746, 20.007], [9.184, 5.642, 16.717], [1.181, 2.744, 16.081], [5.568, 2.869, 18.864], [9.716, 2.923, 15.572], [2.783, 9.578, 17.821], [9.149, 7.225, 15.83], [4.927, 0.985, 17.012], [8.568, 2.072, 19.753], [9.63, 7.268, 14.044], [8.427, 0.956, 17.1], [3.161, 0.43, 20.305], [3.879, 0.895, 14.366], [0.756, 0.835, 16.827], [0.465, 1.007, 20.597], [10.187, 1.849, 12.341], [8.049, 2.501, 16.201], [1.07, 4.629, 16.637], [0.224, 0.242, 11.404], [4.112, 8.3, 18.646], [1.416, 7.346, 16.67], [3.056, 2.784, 16.504], [4.83, 7.754, 16.908], [4.6, 2.033, 15.517], [1.286, 9.37, 16.8], [6.174, 6.628, 16.914]]}, "run_times": ["melt and quench of 2 cells with the learned potential PET-MAD, 64 runs (169 atoms): 2,224 to 4,476 s each on 4 vCPUs (AMD EPYC, Intel Xeon).", "r²SCAN relaxation, 128 runs (169 atoms): 119 to 1,225 s each on 16 vCPUs (AMD EPYC, Intel Xeon).", "HSE06 single point, 4 runs (169 atoms): 440 to 830 s each on 16 vCPUs (AMD EPYC, Intel Xeon)."]}